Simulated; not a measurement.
{"formula": "Mg2TiO4", "space_group": "Fd-3m", "property": "surface energy and band edges", "of": {"face": "(1 1 0)", "termination": "half a plane of MgO2, with MgTiO2 at 1.50 Å beneath it as cut"}, "method": {"name": "r²SCAN on a slab, with HSE06 for the band edges that are marked so", "program": "dft", "known_error": "In our tests on ten faces, ionisation energies were on average 0.4 eV off in HSE06 and 0.8 in r²SCAN, and up to 1.1 and 1.7 too low (MgO), and seven faces' affinities 0.3 and 0.4 eV off on average, and up to 0.9 and 1.2; the surface energy is untested."}, "notes": ["The band edges are the crystal's own, and leave out the face's states in the gap.", "The cut leaves half of one plane on each side, and a face that ends in a whole plane can have very different values.", "The cut breaks 28.2 Mg–O (2.08 Å) bonds per nm², for the two new faces together.", "The slab is bare and stoichiometric. A learned potential (PET-OMat) chose its cut and starting positions, from which r²SCAN relaxed it, with its middle held. A reconstruction may have been missed.", "The remaining notes are on the crystal's structure and ground state.", "In a wide-gap oxide of Ti, V, Nb, Ta, Mo or W, the gap in r²SCAN is typically 0 to 15% below the measured edge of absorption, by our tests."], "structure": {"origin_choice": 2, "cell": {"a": 8.378}, "sites": [["Mg", "16c", 0, 0, 0], ["Ti", "8b", 0.375, 0.375, 0.375], ["O", "32e", 0.2482, 0.2482, 0.2482]], "relaxed_in": "r²SCAN", "starting_structure": "a calculated one from the Open Quantum Materials Database", "slab": {"atoms": 168, "thickness_A": 17.8, "surface_cell": {"a": 5.92, "b": 16.76, "gamma": 90.0}}}, "values": {"surface_energy_J_per_m2": 1.9, "ionisation_energy_eV": 7.32, "electron_affinity_eV": 2.33, "ionisation_energy_hse06_eV": 8.1, "electron_affinity_hse06_eV": 1.8, "gap_at_face_eV": 4.09, "filled_surface_states_above_valence_top_eV": 0.7, "empty_surface_states_below_conduction_bottom_eV": 0.2, "tensile_surface_stress_averaged_over_directions_N_per_m": -0.5, "outer_atoms_move_out_from_slab_middle_A": {"Mg": -0.23, "O": {"least": -0.36, "greatest": 0.12}}}, "ground_state": {"method": "r²SCAN", "program": "dft", "energy_above_hull_meV_per_atom": 0, "magnetic_order": "none"}, "notes_on_the_results": {"notes": ["Relaxing forms new Mg–O bonds of 2.01 Å in place of severed ones, and doubles the face's cell."]}, "run_times": {"this_property": ["The learned potential PET-OMat, first guess at the structure, which DFT may not use (14 atoms): 10 s on 4 vCPUs (AMD EPYC).", "The learned potential PET-OMat, screening and relaxations of candidate slabs, 3 runs (at most 128 atoms): from 4.4 min (1 face) to 14 min (8 faces) on 16 vCPUs, summing to 22 min.", "r²SCAN relaxation in a fixed cell, 6 runs (cell with vacuum): from 13 s (42 atoms, 9 k-points, 4 steps) to 79 s (168 atoms, 3 k-points, 6 steps) on 16 vCPUs (AMD EPYC), summing to 4.2 min.", "r²SCAN single point, 4 runs: from 9 s (14 atoms, 96 k-points) to 47 s (42 atoms, 16 k-points, cell with vacuum) on 4 vCPUs (AMD EPYC), summing to 1.7 min.", "r²SCAN single point, 8 runs: from 14 s (28 atoms, 72 k-points) to 1.8 min (168 atoms, 8 k-points, cell with vacuum) on 16 vCPUs (AMD EPYC), summing to 5.8 min.", "r²SCAN single point with band energies, 3 runs (cell with vacuum): from 68 s (70 atoms, 16 k-points, bands at 28 k-points) to 4.8 min (168 atoms, 8 k-points, bands at 18 k-points) on 16 vCPUs (AMD EPYC), summing to 8.2 min.", "r²SCAN single point with band energies (14 atoms, 4×4×4 k-mesh, bands at 1 k-point): 5 s on 4 vCPUs (AMD EPYC).", "HSE06 single point with band energies (14 atoms, 4×4×4 k-mesh, bands at 1 k-point): 15 s on 16 vCPUs (AMD EPYC).", "HSE06 single point, 3 runs (cell with vacuum): from 46 s (42 atoms, 9 k-points) to 3.9 min (112 atoms, 3 k-points) on 16 vCPUs (AMD EPYC), summing to 7.3 min.", "Together these used 13 vCPU-hours.", "These runs were for 3 cuts of its faces together."]}}